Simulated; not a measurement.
{"title": "Selective deposition: binding and first reactions of Mo(CO)₆ [hexacarbonylmolybdenum] on Mo(110), with half a layer of O in threefold hollows (2×1)", "notation": "A star marks what is bound to the surface. CO is carbonyl.", "series": [{"series": "Selective deposition: Mo(CO)₆ [hexacarbonylmolybdenum] on each surface", "what_changes": "the surface"}, {"series": "Selective deposition: each precursor on Mo(110), with half a layer of O in threefold hollows (2×1)", "what_changes": "the precursor"}], "method": {"slab": "The slab was cut from the bulk crystal, with 4 atomic layers. The lowest 2 are held at the bulk's places. For this record DFT relaxed all but the 32 held atoms of the slab's 72 (Mo₆₄O₈), in a periodic cell of 10.89 by 10.89 Å at 109° (1.12 nm²) that is 30 Å high.", "dft": "Plane-wave PAW DFT, with a cutoff of 540 eV (around which the plane waves fade out), a 3×3 mesh of k-points centred on Γ, Gaussian smearing of 0.2 eV and a dipole correction. Each gas is one molecule in a box, at the same cutoff. Structures were converged on r²SCAN+rVV10's own forces, to 0.03 eV/Å unless a doubt says otherwise, by our optimiser, in which a learned potential only chooses the next point. Each energy is then a single point with a search for lower electronic states, magnetic ones included. The values in optB88-vdW, rev-vdW-DF2 and RPBE are such single points on r²SCAN+rVV10's structures, and not those methods' own minima or saddles. RPBE has no dispersion term, so can put a state that dispersion binds, as it does a large adsorbed molecule, far too high.", "search_for_poses": "Poses of the whole molecule were proposed by the learned potential PET-MAD-S 1.6.0 and another learned potential, from 240 starts and by brief heating. DFT relaxed 6 of the lowest. The bound state is the lowest that stayed whole, of those and of the reactions' own starts, and a lower one may exist.", "search_for_reactions": "The sorts of reaction were chosen by rule, from the molecule's groups and the face's sites. Each was searched with the potential PET-MAD (PET-MAD-S 1.6, learned from r²SCAN without spin), with D3(BJ) added, from many docked starts at a few sites of each kind and from the lowest poses, by climbing from half-made bonds and by driving them. DFT followed the likeliest paths of the likeliest sorts, going by their tops and by how firmly their products are held. A product is its own path's, and a lower one may lie at another site. No barrier was searched for between the gas, the bound state and a path's own start. A lower path, or another reaction altogether, may exist.", "warnings": "The optimiser's points go through the program's interface for dynamics, which can warn of a trajectory's energy whenever the search jumps to an unrelated structure. A real change of electronic state at a given structure shows against its single point, and is then listed as a doubt.", "states": "All of these are r²SCAN+rVV10's, unless a key names another method. An atom's number is its place in the cell, and a bonded neighbour is any atom within about 1.3 times the sum of the covalent radii, which at a saddle can be a mere contact. Energies count from the surface before the step, with any arriving gas far away. An imaginary wavenumber is from DFT's curvature along a direction that the optimiser's model gave, so its size is a lower limit. Where a molecule has no bound empty level, its LUMO is a state of its box. A d band's centre is taken from 10 eV below the Fermi level to 5 eV above. The dipole is the whole cell's, and is positive where its positive end is on top. Positions are those of the molecule and the atoms that hold it, with the vacuum along +z."}, "known_errors": ["This method's transition states missed our check against measurements: r²SCAN+rVV10 put 18 of 19, mostly of small molecules on silicon and metals, lower against the gas than experiments do, and was off by 0.38 eV on average (76% of their mean size, or 3.7 decades in a rate at 250 °C), and rev-vdW-DF2 by 0.30 eV (59%). A second check judged r²SCAN+rVV10's mean errors by pass marks that we fixed beforehand. Its measurements are mostly of small molecules, and its desorptions mostly of weakly bound ones, near 200 K. The 55 free-energy barriers to desorption from metals were 22% off, mostly too high, which passes, but is no better than guessing one value for all (rev-vdW-DF2 was 30% off, mostly too low, and misses). Without Au and Ag r²SCAN+rVV10's error is 32%, which would miss. The 31 on bare oxides and graphite were 18% off, which passes (rev-vdW-DF2 was 29% off, and misses). The 20 prefactors of desorption were 1.5 decades off, mostly too high, which only just passes, but is no better than guessing one value for all. The 16 free-energy barriers to a first reaction on metals were 26% off, mostly too low, which misses (rev-vdW-DF2 was 26% off, mostly too low, and misses). The 14 free-energy barriers to a layer's decomposition on metals were 51% off, mostly too high, which misses, and is no better than guessing one value for all (rev-vdW-DF2 was 50% off, and misses). The worst was four times too high, in a perfect layer that left its fragments no free site, and 3 more layers gave no value. The 10 chances that a precursor reacts at a collision were 4.2 decades off, too high in 8, which misses, and is no better than guessing one value for all (rev-vdW-DF2 was 4.0 decades off, too high in 8, and misses). About half of those references are our estimates from the dose that saturates a face, whereas the calculation is for its best site. The 12 chances that H₂ or CH₄ reacts at a collision with a metal were 1.6 decades off, too high in 12, which passes (rev-vdW-DF2 was 1.0 decades off, too high in 10, and passes). The 43 full layers' densities were 27% off, which misses. On metals the outcome was right for 42 of 43 molecules that react on heating, and 18 of 27 that leave whole, which misses. Another 5 of its slowest cases hadn't ended. No rate was checked for a precursor of Mo, Ru or Hf, on a native oxide, or for any precursor on a layer.", "In r²SCAN+rVV10, 39 bound states moved by 0.02 eV on average (1% of the binding), and by 0.2 eV at most. The tops of 34 fastest reactions moved by 0.11 eV (11% of the barrier): four were lower by 0.1 to 0.5 eV, and three were higher, the worst by 0.8 and 1.2 eV. Once a slower reaction's top fell by 0.5 eV, which made it the fastest. Both searches share their potentials and their rules for sites, so they can miss the same path.", "Outside the rates, energies are electronic ones, extrapolated to no smearing, with no zero-point, thermal or entropy terms and no spin–orbit coupling. They hold for this slab and coverage, and the slab's size wasn't varied for this case.", "The face is one ideal slab, without steps, defects or impurities other than any that its description names, and it carries one such molecule in each cell.", "These are calculated steps on ideal slabs, and no forecast of whether or where a film grows, even where the methods agree. A rule that we built on such steps called 22 of 50 published cases of selective deposition rightly (44%), where always saying “no selectivity” gets 25."], "doubts": ["The pattern of O is borrowed from W(110)."], "binding": {"value": {"quantity": "adsorption energy, which is negative where it binds. With its sign turned it's the barrier to desorption, if none lies in the way of adsorption", "eV": {"r²SCAN+rVV10": -0.89, "optB88-vdW": -0.56, "rev-vdW-DF2": -0.52, "RPBE": 1.55}, "agreement": "The slab's 3 methods with dispersion agree on the sign, and span 0.37 eV, or 42% of r²SCAN+rVV10's value. RPBE, without dispersion, has the opposite sign to r²SCAN+rVV10."}, "relaxed_poses_above_the_lowest_in_r²SCAN+rVV10_eV": "0.00 (it reacted), 0.00 (it reacted), 0.33, 0.34, 0.53, 0.55. These are the relaxations' own energies, before any search for a lower magnetic state.", "held_by": "3 bonds between its C and the face's Mo, 2 bonds between its O and the face's Mo and 1 bond between its Mo and the face's Mo", "shortest_distances_Å": {"its C to the face's Mo": 1.99, "its O to the face's Mo": 2.22, "its Mo to the face's Mo": 3.29}, "its_most_stretched_bond": "Mo–C, by 15%", "states": {"the surface alone": {"bonded_neighbours_Å": {"Mo55": "O66 2.04, O67 2.05, 10 Mo at 2.60 to 3.17", "Mo60": "O72 2.02, 10 Mo at 2.60 to 3.18"}, "bader_charges_e": {"Mo55": 0.62, "Mo60": 0.37}, "work_function_eV": 5.17, "d_band_centres_from_the_fermi_level_eV": {"Mo55": -0.45, "Mo60": -0.53}, "dipole_e_Å": -0.25}, "the free molecule": {"bonded_neighbours_Å": {"Mo73": "C82 2.05, C74 2.05, C80 2.05, C78 2.05, C76 2.05, C84 2.05", "C74": "O75 1.14, Mo73 2.05", "O75": "C74 1.14"}, "bader_charges_e": {"Mo73": 1.45, "C74": 0.93, "O75": -1.18}, "homo_lumo_gap_eV": {"r²SCAN+rVV10": 3.91}}, "the bound molecule": {"bonded_neighbours_Å": {"Mo55": "O67 2.05, O66 2.08, O75 2.22, C74 2.49, 10 Mo at 2.62 to 3.20", "Mo60": "C74 1.99, O72 2.12, 11 Mo at 2.64 to 3.29", "Mo73": "C84 1.99, C80 2.04, C76 2.06, C82 2.07, C78 2.08, C74 2.37, Mo60 3.29", "C74": "O75 1.28, Mo60 1.99, Mo73 2.37, Mo55 2.49, Mo59 2.53", "O75": "C74 1.28, Mo55 2.22, Mo59 2.26"}, "bader_charges_e": {"Mo55": 0.82, "Mo60": 0.59, "Mo73": 1.4, "C74": 0.12, "O75": -1.18, "sum over the atoms from the gas": -0.84}, "work_function_eV": 5.33, "dipole_e_Å": -0.35}}, "vibrations": {"method": "r²SCAN+rVV10, harmonic, with imaginary wavenumbers written as negative", "moving_atoms": "C6MoO6", "zero_point_energy_less_the_reactants_eV": -0.01, "wavenumbers_per_cm": [2123, 2065, 2042, 2034, 1947, 1289, 608, 590, 583, 535, 515, 507, 498, 475, 462, 438, 404, 393, 389, 375, 367, 365, 346, 338, 247, 218, 134, 126, 118, 97, 90, 87, 86, 79, 65, 54, 43, 29, 24]}, "positions_Å": "Mo55 4.57 10.26 12.75; Mo59 7.19 10.26 12.76; Mo60 6.21 12.93 12.74; Mo73 5.27 13.45 15.85; C74 5.83 11.74 14.30; O75 5.83 10.49 14.56; C76 3.41 12.59 16.06; O77 2.40 12.20 16.41; C78 4.47 15.33 15.48; O79 4.06 16.39 15.68; C80 6.11 11.92 16.91; O81 6.59 11.12 17.57; C82 7.09 14.41 16.09; O83 8.03 14.96 16.42; C84 4.88 14.10 17.68; O85 4.64 14.45 18.75"}, "reactions": [{"sort": "scission of its Mo–CO bond", "equation": "Mo(CO)₆ → Mo(CO)₅* + CO*", "reacting_bonds": {"where_the_path's_search_began": "with the molecule's Mo brought to a Mo atom bonded to ten Mo and one O, and its C to a Mo atom bonded to ten Mo and one O", "bonds_to_break": ["Mo73–C78"], "pairs_that_the_search_drew_together": ["Mo73–Mo60", "C78–Mo57"]}, "outcome": "No barrier was found along this path. DFT followed it downhill to the reacted state. It starts 0.89 eV below the reactants apart, with the gas's nearest atom 2.0 Å from one of the surface's. That took a rough scan of the bonds' lengths out of a shallow minimum, which rose by no more than 0.01 eV.", "values": [{"quantity": "reaction energy with all the products on the surface, from the reactants apart", "eV": {"r²SCAN+rVV10": -1.22, "optB88-vdW": -0.75, "rev-vdW-DF2": -0.83, "RPBE": 1.53}, "agreement": "The slab's 3 methods with dispersion agree on the sign, and span 0.47 eV, or 39% of r²SCAN+rVV10's value. RPBE, without dispersion, has the opposite sign to r²SCAN+rVV10."}], "states": [{"state": "the path's start", "is": "a minimum", "energy_eV": -0.89, "lengths_Å": {"Mo73–C78": 2.12, "Mo73–Mo60": 3.21, "C78–Mo57": 2.61}, "bonded_neighbours_Å": {"Mo57": "O69 2.06, 11 Mo at 2.58 to 3.47, C78 2.61", "Mo60": "C74 1.99, O72 2.12, 11 Mo at 2.64 to 3.23", "Mo73": "C84 1.99, C80 2.03, C76 2.06, C82 2.07, C78 2.12, C74 2.38, Mo60 3.21, Mo57 3.47", "C78": "O79 1.16, Mo73 2.12, Mo57 2.61"}, "bader_charges_e": {"Mo57": 0.44, "Mo60": 0.57, "Mo73": 1.38, "C78": 0.76, "sum over the atoms from the gas": -0.87}, "work_function_eV": 5.31, "dipole_e_Å": -0.34, "other_bonds_since_the_reactants": "Mo55–C74, Mo55–O75, Mo57–Mo73, Mo59–C74, Mo59–O75 and Mo60–C74 formed"}, {"state": "the path's end", "is": "a minimum", "energy_eV": -1.22, "lengths_Å": {"Mo73–C78": 3.05, "Mo73–Mo60": 2.99, "C78–Mo57": 2.0}, "bonded_neighbours_Å": {"Mo57": "C78 2.00, O69 2.09, 11 Mo at 2.67 to 3.39", "Mo60": "C74 2.07, O72 2.12, 11 Mo at 2.61 to 3.23", "Mo73": "C80 1.97, C76 2.03, C84 2.04, C82 2.08, C74 2.14, Mo60 2.99, Mo56 3.11, Mo57 3.24", "C78": "O79 1.17, Mo57 2.00, Mo58 2.57, Mo53 2.60"}, "bader_charges_e": {"Mo57": 0.65, "Mo60": 0.52, "Mo73": 1.29, "C78": 0.57, "sum over the atoms from the gas": -1.11}, "work_function_eV": 5.51, "dipole_e_Å": -0.46, "other_bonds_since_the_reactants": "Mo53–C78, Mo55–C74, Mo55–O75, Mo56–Mo73, Mo57–Mo73, Mo58–C78, Mo59–C74, Mo59–O75 and 1 more formed"}], "positions_Å": {"the path's end": "Mo53 6.29 5.08 12.65; Mo55 8.18 -0.02 12.74; Mo57 8.95 5.20 12.90; Mo58 8.05 7.81 12.65; Mo59 10.80 0.01 12.76; Mo60 9.88 2.68 12.73; Mo73 8.78 3.22 15.46; C74 9.41 1.49 14.36; O75 9.49 0.23 14.56; C76 7.00 2.31 15.86; O77 6.05 1.90 16.34; C78 7.94 5.97 14.45; O79 7.49 6.68 15.28; C80 9.48 2.02 16.86; O81 9.92 1.29 17.63; C82 10.47 4.33 15.95; O83 11.32 4.91 16.44; C84 7.93 4.40 16.89; O85 7.43 4.99 17.73"}}], "rates": {"about": "Rates are by transition-state theory, from each named method's energies on r²SCAN+rVV10's structures, with a value for each temperature. The spread is the range of the methods' logarithms. rev-vdW-DF2 and optB88-vdW are close kin, so their agreement shows little. Gases are ideal, with their translation, rigid rotation, symmetry number and spin. Calculated vibrations are r²SCAN+rVV10's harmonic ones, of the whole molecule and of the surface's light atoms that it engages. A small imaginary one counts as real, and any under 50 cm⁻¹ is raised to that. Every site is taken to cover 0.2 nm², to match the calculated one, to ignore its neighbours and to trap each molecule that strikes it while it's empty. Desorption follows from that by detailed balance. “At once” marks a constant over kT/h, about 10¹³ s⁻¹, where this theory fails and no spread is given. A reaction's rate is how fast an unreacted site is converted for good, if that were its only reaction. A product can fall back until its by-product leaves, or until a further step uses it up, which is assumed to take a second. Only the time that a site spends unreacted is counted, so a rate can exceed that step's. A reaction with no barrier, whose product lies below the bound molecule, is taken straight from the gas, with no wait as that molecule, so its rate is an upper limit. The rate includes the wait for a molecule, so it can't exceed the collisions, and methods that all reach that limit may still differ on the barrier. Tunnelling, other conformers and a weakly bound molecule's free gliding are left out, so the spread isn't the whole error. These are single steps on an ideal face, and not rates of growth.", "celsius": [150, 250, 350, 450], "gas_pressure_Pa": 10, "log10_collisions_with_a_site_per_second": [4.2, 4.2, 4.1, 4.1], "the_whole_molecule": {"vibrations": "calculated", "entropy_of_adsorption_J_per_mol_K_at_250_C_and_1_bar": -205, "desorption": {"log10_prefactor_per_second_at_250_C": 18.7, "arrhenius_activation_energy_eV_at_250_C": {"r²SCAN+rVV10": 0.83}, "log10_rate_constant_per_second": {"r²SCAN+rVV10": [8.7, 10.7, 11.9, 12.8], "rev-vdW-DF2": ["at once", "at once", "at once", "at once"], "optB88-vdW": [12.7, "at once", "at once", "at once"]}}, "log10_share_of_sites_taken_if_it_did_not_react": {"r²SCAN+rVV10": [-4.5, -6.5, -7.8, -8.7], "rev-vdW-DF2": [-8.9, -10.0, -10.8, -11.3], "optB88-vdW": [-8.5, -9.7, -10.5, -11.0], "spread": [4.4, 3.5, 3.0, 2.6]}}, "reactions": [{"equation": "Mo(CO)₆ → Mo(CO)₅* + CO*", "note": "No barrier was found on the path to its product. By r²SCAN+rVV10 at 150 °C its product mostly falls back, so its rate rests on the assumed further step, and would be higher if that is quicker, as when its parts move apart on the metal or one of them desorbs.", "vibrations": "calculated", "log10_rate_of_first_reaching_its_product_per_site_per_second": {"r²SCAN+rVV10": [4.2, 4.2, 4.1, 4.1], "rev-vdW-DF2": [4.2, 4.1, 3.8, 3.3], "optB88-vdW": [4.2, 4.0, 3.4, 2.8], "spread": [0.0, 0.2, 0.7, 1.3]}, "log10_rate_per_site_per_second": {"r²SCAN+rVV10": [-1.2, -4.0, -5.8, -7.1], "rev-vdW-DF2": [-5.9, -7.8, -9.0, -9.8], "optB88-vdW": [-6.9, -8.5, -9.6, -10.4], "spread": [5.7, 4.5, 3.8, 3.3]}}]}, "run_times": ["placing of the adsorbate's starts, by geometry alone: 3 s on 4 vCPUs (Intel Xeon).", "relaxations with a learned potential, and not DFT, 2 runs (85 atoms): 2 to 35 s each on one shared H100.", "anneals by molecular dynamics, and relaxations with a learned potential, and not DFT, 2 runs (85 atoms): 25 to 85 s each on one shared H100.", "search for poses with the learned potential PET-MAD-S 1.6.0 and D3 (85 atoms): 1,247 s on 16 vCPUs (AMD EPYC).", "r²SCAN+rVV10 relaxation, with the learned potential PET-MAD choosing the steps, 9 runs (72 to 85 atoms): 140 to 2,944 s each on 16 vCPUs (AMD EPYC, Intel Xeon).", "r²SCAN+rVV10 single point, with a search for lower electronic states, 6 runs (72 to 85 atoms): 636 to 2,682 s each on 16 vCPUs (AMD EPYC, Intel Xeon).", "r²SCAN+rVV10 relaxation of a molecule in the DFT code, with the learned potential PET-MAD choosing the steps (13 atoms): 85 s on 8 vCPUs (AMD EPYC).", "r²SCAN+rVV10 single point of a molecule in the DFT code, with a search for lower electronic states (13 atoms): 46 s on 8 vCPUs (AMD EPYC).", "search for the step's paths with the learned potential PET-MAD and D3(BJ) (85 atoms): 2,788 s on 16 vCPUs (AMD EPYC).", "r²SCAN+rVV10 search for saddles and their ends in the DFT code, with the learned potential PET-MAD choosing the steps (85 atoms): 24,813 s on 32 vCPUs (AMD EPYC).", "rev-vdW-DF2 single point of a molecule in the DFT code, with a search for lower electronic states (13 atoms): 25 s on 8 vCPUs (AMD EPYC).", "optB88-vdW single point of a molecule in the DFT code, with a search for lower electronic states (13 atoms): 25 s on 8 vCPUs (AMD EPYC).", "RPBE single point of a molecule in the DFT code, with a search for lower electronic states (13 atoms): 19 s on 8 vCPUs (AMD EPYC).", "rev-vdW-DF2 single point, with a search for lower electronic states, 2 runs (72 to 85 atoms): 587 to 601 s each on 16 vCPUs (AMD EPYC, Intel Xeon).", "optB88-vdW single point, with a search for lower electronic states, 2 runs (72 to 85 atoms): 496 to 1,326 s each on 16 vCPUs (Intel Xeon).", "RPBE single point, with a search for lower electronic states, 2 runs (72 to 85 atoms): 412 to 1,665 s each on 16 vCPUs (AMD EPYC, Intel Xeon).", "rev-vdW-DF2 single points on 2 structures in the DFT code, with a search for lower electronic states (85 atoms): 2,723 s on 16 vCPUs (Intel Xeon).", "optB88-vdW single points on 2 structures in the DFT code, with a search for lower electronic states (85 atoms): 870 s on 16 vCPUs (AMD EPYC).", "RPBE single points on 2 structures in the DFT code, with a search for lower electronic states (85 atoms): 2,910 s on 16 vCPUs (Intel Xeon).", "r²SCAN+rVV10 force constants by finite differences in the DFT code, 2 runs (85 atoms): 8,660 to 10,201 s each on 16 vCPUs (Intel Xeon).", "r²SCAN+rVV10 force constants by finite differences in the DFT code (13 atoms): 432 s on 8 vCPUs (AMD EPYC)."]}